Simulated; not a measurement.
{"formula": "Nd3Co13B2", "space_group": "P6/mmm", "property": "Bader charges", "method": {"name": "r²SCAN, with Bader's analysis of the density", "program": "our DFT code", "known_error": "In our tests on ten compounds of lanthanides with 4f in the core, our DFT code's charge on the lanthanide was 0.03 to 0.08 e higher than VASP's, and no other element's differed by more."}, "notes": ["Sites are numbered by element in the order of the structure's list, and are given only where an element's atoms differ by 0.05 e or more.", "A Bader charge is not an oxidation state: in a salt it's usually smaller, and in an alloy it also counts how the atoms share the space.", "Our own script averages the atoms' charges, and gives any maximum of the density on a bond between two like atoms of a non-metal or metalloid to those atoms.", "Electrons between the atoms, as in an electride, count as an atom's unless the density has a maximum there.", "The remaining notes are on the crystal's structure and ground state.", "Nd is calculated as trivalent, with its 4f electrons held in the core, so their moment and levels are left out. Its PAW file is pslibrary's, regenerated with an added f projector that was set by agreement with VASP.", "r²SCAN puts the magnetic metals Cr, Fe and Co too low in energy beside many of their compounds, so one that has been made can seem unstable, most of all where that element is among its competing phases.", "r²SCAN can give a metal moments that are too large, or that the real one lacks, and can choose the wrong order."], "caution": "The crystal's structure or ground state is in some doubt; see the notes after the results.", "structure": {"cell": {"a": 5.101, "c": 10.603}, "sites": [["Nd", "1a", 0, 0, 0], ["Nd", "2e", 0, 0, 0.3215], ["Co", "3g", 0.5, 0, 0.5], ["Co", "4h", "1/3", "2/3", 0.3219], ["Co", "6i", 0.5, 0, 0.1364], ["B", "2c", "1/3", "2/3", 0]], "relaxed_in": "r²SCAN", "starting_structure": "a measured one from the Crystallography Open Database"}, "values": {"mean_charges_e": {"Nd": 1.45, "Co": -0.25, "B": -0.53}, "charges_of_unlike_sites_e": {"Co1": -0.31, "Co2": -0.24, "Co3": -0.24}, "mean_basin_volumes_Å3": {"Nd": 17.6, "Co": 13.0, "B": 8.5}}, "ground_state": {"method": "r²SCAN", "program": "our DFT code", "energy_above_hull_meV_per_atom": 66, "magnetic_order_without_4f_moments": "ferromagnetic", "kind_of_order_is_decided_in_this_method": false}, "notes_on_the_results": {"notes": ["The remaining notes are on the crystal's structure and ground state.", "The magnetic order is undecided, since the lowest states are too close to rank with confidence."]}, "run_times": {"this_property": ["Our DFT code, r²SCAN single point with Bader charges (18 atoms, 600 k-points, spin-polarised): 94 s on 16 vCPUs (AMD EPYC)."]}}